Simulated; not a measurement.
{"formula": "YScRh4", "space_group": "F-43m", "property": "relaxed structure and formation energy", "method": {"name": "r²SCAN", "program": "dft", "known_error": "On alloys and other crystals with few anions or none in our tests, it missed measured formation enthalpies by 0.05 eV per atom and volumes by 1.5% on average. Its competing phases and elements may have used any of our builds. Put on one zero, their energies agreed within 0.13 meV per atom in nine of ten, but about one magnetic run in fifty ended in another state."}, "notes": ["A learned potential took the relaxation's first steps, and DFT finished it. No distortion of lower symmetry was looked for, except any that an order of spins or orbitals brings, so the crystal may be unstable against one.", "The hull is built from a list of measured and predicted phases of these elements, in the same method. Most of those were relaxed by a learned potential and then loosely by DFT, which in a few left the potential's cell as it was.", "In our tests the cohesive energies of 22 transition metals missed by 0.4 eV per atom on average, and a compound carries its elements' errors in proportion.", "The states at the Fermi level are averaged over about 0.1 eV.", "The formation energy is relative to hcp Y (ferromagnetic in r²SCAN, unlike the real metal; the moments lower that metal by about 40 meV per Y atom), hcp Sc (ferromagnetic in r²SCAN, unlike the real metal; the moments lower that metal by about 40 meV per Sc atom) and fcc Rh.", "Our list of phases has no other structure of this formula, so none was compared."], "structure": {"cell": {"a": 7.401}, "sites": [["Y", "4a", 0, 0, 0], ["Sc", "4c", 0.25, 0.25, 0.25], ["Rh", "16e", 0.6246, 0.6246, 0.6246]], "relaxed_in": "r²SCAN", "before_relaxation": {"source": "a calculated one from the Alexandria database", "space_group": "F-43m", "cell": {"a": 7.462}, "sites": [["Y", "4a", 0, 0, 0], ["Sc", "4c", 0.25, 0.25, 0.25], ["Rh", "16e", 0.6247, 0.6247, 0.6247]]}}, "values": {"formation_energy_eV_per_atom": -0.746, "energy_above_hull_meV_per_atom": 35, "cohesive_energy_eV_per_atom": 5.73, "band_gap_eV": 0.0, "states_at_fermi_level_per_eV_per_atom": 0.51, "unenhanced_sommerfeld_coefficient_mJ_per_K2_per_mol_of_atoms": 1.2, "density_g_per_cm3": 8.94, "volume_Å3_per_atom": 16.89, "magnetic_order": "none", "dimensions_of_bonding": 3, "is_polar": false, "nearest_neighbours_Å": {"Rh–Rh": 2.61, "Sc–Rh": 3.07, "Y–Rh": 3.07}, "neighbours": {"Y": "12 Rh at 3.07 Å and 4 Sc at 3.20 Å", "Sc": "12 Rh at 3.07 Å and 4 Y at 3.20 Å", "Rh": "6 Rh (3 at 2.61 and 3 at 2.62 Å), 3 Sc at 3.07 Å and 3 Y at 3.07 Å [icosahedron]"}, "lowest_mixture_of_other_formulas": [{"formula": "YRh2", "space_group": "Fd-3m", "share_of_atoms": 0.5, "formation_energy_eV_per_atom": -0.774, "structure_is_from": "the Materials Project"}, {"formula": "ScRh3", "space_group": "Pm-3m", "share_of_atoms": 0.333, "formation_energy_eV_per_atom": -0.646, "structure_is_from": "the Materials Project"}, {"formula": "ScRh", "space_group": "Pm-3m", "share_of_atoms": 0.167, "formation_energy_eV_per_atom": -1.075, "structure_is_from": "the Materials Project"}], "energy_above_that_mixture_meV_per_atom": 35}, "notes_on_the_results": {"notes": ["No lower state came from starting with parallel spins."]}, "run_times": {"relaxation_and_ground_state": ["The learned potential PET-MAD, first guess at the structure, which DFT may not use (6 atoms): 13 s on 4 vCPUs (AMD EPYC).", "r²SCAN single point, 5 runs (6 atoms): from 7 s (7×7×7 k-mesh, light settings) to 12 s (7×7×7 k-mesh, spin-polarised, light settings) on 4 vCPUs (Intel Xeon), summing to 50 s.", "r²SCAN relaxation (6 atoms, 7×7×7 k-mesh, 5 steps): 10 s on 4 vCPUs (Intel Xeon).", "r²SCAN single point with band energies (6 atoms, 432 k-points, bands at 83 k-points): 14 s on 4 vCPUs (Intel Xeon).", "Together these used 5.8 vCPU-minutes."]}}